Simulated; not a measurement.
{"formula": "BiZrO4", "space_group": "P-1", "property": "effective masses", "method": {"name": "r²SCAN without spin–orbit coupling or phonons, as the bare bands' conductivity masses, averaged over each edge's carriers at 300 K", "program": "The DFT code and BoltzTraP2 26.3.1", "known_error": "We have no test on bands as narrow as its holes', whose masses depend strongly on the functional, and whose real carriers often hop as small polarons, while in our tests the electrons' masses of 12 semiconductors were 8% off HSE06's."}, "notes": ["A carrier's mass is the harmonic mean over directions.", "The distance to the next band is the least at one k-point, among the states within 0.1 eV of the edge.", "Coordinates of k are in the reciprocal axes of the conventional cell.", "The remaining notes are on the crystal's structure and ground state.", "The gap in r²SCAN is typically 20 to 30% too narrow, by our tests."], "caution": "The crystal's structure or ground state is in some doubt; see the notes after the results.", "values": {"electron_mass_mₑ": 1.1, "electron_masses_by_direction_mₑ": {"at 5° from [01−1]": 0.72, "at 24° from [1−1−1]": 1.2, "at 13° from [111]": 2.1}, "electron_density_of_states_mass_mₑ": 1.2, "effective_density_of_conduction_states_at_300_K_per_cm3": 3.2e+19, "conduction_bottom_at": "zone-boundary point k = (0, 0.5, 0)", "distance_to_the_next_conduction_band_eV": 0.41, "hole_mass_mₑ": 4.5, "hole_masses_by_direction_mₑ": {"at 17° from the normal to the ac plane": 3.3, "at 17° from c": 4.6, "at 15° from the normal to the bc plane": 6.7}, "hole_density_of_states_mass_mₑ": 4.5, "effective_density_of_valence_states_at_300_K_per_cm3": 2.4e+20, "valence_top_at": "zone-boundary point k = (0, 0.5, 0)", "distance_to_the_next_valence_band_eV": 0.1}, "structure": {"cell": {"a": 5.372, "b": 7.734, "c": 7.728, "alpha": 95.27, "beta": 88.66, "gamma": 94.99}, "sites": [["Bi", "2i", 0.2242, 0.3334, 0.1807], ["Bi", "2i", 0.2492, 0.8669, 0.1423], ["Zr", "2i", 0.2647, 0.3551, 0.6748], ["Zr", "2i", 0.3023, 0.8412, 0.6083], ["O", "2i", -0.0032, 0.0981, 0.2158], ["O", "2i", 0.0595, 0.7931, 0.4032], ["O", "2i", 0.1145, 0.3084, 0.9236], ["O", "2i", 0.1038, 0.5868, 0.6895], ["O", "2i", 0.4447, 0.1005, 0.6409], ["O", "2i", 0.4191, 0.3391, 0.426], ["O", "2i", 0.4048, 0.5802, 0.1799], ["O", "2i", 0.4972, 0.8377, 0.8648]], "relaxed_in": "r²SCAN", "starting_structure": "a calculated one from the Materials Project"}, "ground_state": {"method": "r²SCAN", "program": "dft", "energy_above_hull_meV_per_atom": 44, "magnetic_order": "none"}, "notes_on_the_results": {"notes": ["The remaining notes are on the crystal's structure and ground state.", "The crystal's relaxation moved far from the starting structure.", "Learned potentials relaxed some other structures of this formula and put them higher, and DFT didn't calculate them, so one may still be lower."]}, "run_times": {"this_property": ["r²SCAN single point with band energies, 5 runs (24 atoms, 36 k-points): from 14 s (bands at 92 k-points) to 31 s (bands at 281 k-points) on 16 vCPUs (AMD EPYC), summing to 2.1 min.", "BoltzTraP2, band interpolation and Boltzmann transport (24 atoms, 4 bands, 611 irreducible k-points): 6 s on 4 vCPUs (AMD EPYC).", "Together these used 33 vCPU-minutes."]}}